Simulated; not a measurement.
{"series": "Guests making the same hops into vacancies of amorphous TiB₂, in which only the guest changes", "guest": "Be", "host": "amorphous TiB₂", "what": "One Be atom on a site of Ti, hopping into a vacancy of that site's element beside it. A real glass needn't diffuse by vacancies, which can close up, above all when it's warm.", "method": "Plane-wave PAW DFT in our DFT code, in neutral cells at the host's own lattice, with a Gaussian smearing of 0.1 eV and no vibrational terms. r²SCAN relaxed the atoms to about 0.025 eV/Å, and ran climbing-image elastic bands to 0.06, at the one k-point (¼, ¼, ¼) and without the program's default test that a top has only one unstable direction. Its energies are single points with a search for lower electronic states, on a shifted 2×2×2 mesh, with a smooth cutoff centred on 510 eV, and are extrapolated to no smearing. PBEsol and RPBE have the same structures, scaled to the host's volume in that functional, with no relaxation or search of their own, so a very low barrier can come out negative. They start from r²SCAN's state, or for a foreign guest from V to Ni afresh, with a moment on it.", "search": "The learned potential PET-MAD-S 1.6 tried 24 random vacancies, each with up to three of its nearest like atoms. 24 stayed open at both ends of a hop with a barrier, and each took its easiest such hop. r²SCAN ran 12 of them for the host's own atom, and these are among those that it confirmed. So they aren't a fair sample of all its sites, and probably favour that atom over a guest. A guest starts from that atom's band. The potential also relaxed three bowed paths for it, and r²SCAN ran the lowest that went another way, if that was about as low. Other neighbours' hops, and the vacancy's way back round the guest, weren't tried.", "definitions": "The substitution energy is that of exchanging a host atom for the guest, with both elements as reservoirs. It and the binding count from any lower state to which the host relaxed once its atom was put back (host_settled_by_eV). A vacancy's formation energy is against its own element too. The binding is positive where the guest makes the vacancy cheaper to form. The barrier is the path's top over its start. The activation over the host's own atom is the guest's barrier, less that atom's on the same hop and less the binding. An element's reference is its crystal, relaxed in each functional: hexagonal close-packed Be; hexagonal close-packed Ti. A rate is (kT/h) exp(−barrier/kT), with that prefactor assumed, for a guest that is already at the start. It ignores the hop back, and so is no rate of diffusion. Neighbours lie within 0.45 Å of the sum of the two covalent radii. Charges and volumes are Bader's, and are null where the program warned of unstable basins at or beside the guest, and for Be, whose charges proved erratic. Moments are Hirshfeld's, and in a host that is otherwise no magnet a small one on the cell alone may be an artefact. atoms_near lists those within 3.6 Å of the guest, by their x, y and z from it in Å. band is at the one k-point, and gives each image's distance of the guest from its start in Å, and its energy in eV. Of the other bands, an unfinished one was usually stopped as too high, so its top is no saddle, and one to no well ends under 0.05 eV below its top. band's_warnings are the program's own codes. estimated_change_at_a_relaxed_volume_eV comes from the pressures and the bulk modulus, and isn't included in any value.", "lab_check": "This sort of host hasn't been checked. In metallic glasses, changes between guests in the main method's mean activation over the host's own atom missed those in measured activation energies of diffusion by 105% of their size.", "known_errors": "Sites differ, and one guest's barriers in one host scatter by a median 60% of their mean. A missed path leaves a barrier too high. Twice as many bowed paths from another seed moved 48 barriers by a mean of 0.000 eV (0.0% of their mean size). Going from the one k-point to the mesh moved 1309 barriers of voids and vacancies by a mean of 0.05 eV (5% of their mean size), and a 3×3×3 mesh then moved 16 voids' barriers by a mean of 0.02 eV (1% of their mean size). VASP's r²SCAN, on the same structures, differed from 23 barriers by a mean of 0.005 eV (0.5% of their mean size). The test of a top's order left 13 voids' barriers unchanged, 12 of them in metallic glasses. Three more, in trial cells of nitrides, gave no comparison, as the repeat found a lower start. No larger cell was tried.", "the_host": {"cells": "3 periodic cells with no surface, chosen from four or five for a low energy and no strong Bragg peak, though so small a cell can be partly ordered or demixed. Learned potentials quenched them from the melt (NEP89, under 1 GPa, at about 100 and 500 K/ps). The learned PET-MAD-S 1.6 annealed each briefly and kept whichever of 450 or more local disturbances, swaps of unlike atoms among them, lowered it, and r²SCAN relaxed it to about zero stress. Such a glass can still settle further, and a deposited film can be more porous, less pure or crystalline.", "atoms_in_a_cell": {"B": 80, "Ti": 40}, "in_r²SCAN_without_spin": {"density_g_cm3": 4.17, "one_cell's_rough_bulk_modulus_GPa": 210, "states_at_the_Fermi_level_per_eV_and_atom": 0.28, "mean_Bader_charges_e": {"B": -0.72, "Ti": 1.43}}}, "over_the_hops": {"on_Ti_sites": {"substitution_energy_eV": {"count": 4, "mean": {"r²SCAN": 2.47, "PBEsol": 2.47, "RPBE": 2.27}, "r²SCAN's_range": [2.36, 2.58], "r²SCAN's_standard_error": 0.05, "methods'_agreement_beyond_0.05_eV": {"on_each_member's_sign": {"agree": 4, "disagree": 0}, "on_each_pair's_order": {"agree": 0, "disagree": 0, "too_close_to_tell": 6}}}, "binding_to_the_vacancy_eV": {"count": 4, "mean": {"r²SCAN": 0.02, "PBEsol": 0.06, "RPBE": 0.01}, "r²SCAN's_range": [-0.14, 0.23], "r²SCAN's_standard_error": 0.09, "methods'_agreement_beyond_0.05_eV": {"on_each_member's_sign": {"agree": 3, "disagree": 0, "too_close_to_tell": 1}, "on_each_pair's_order": {"agree": 5, "disagree": 0, "too_close_to_tell": 1}}}, "barrier_eV": {"count": 3, "mean": {"r²SCAN": 0.49, "PBEsol": 0.4, "RPBE": 0.46}, "r²SCAN's_range": [0.28, 0.76], "r²SCAN's_standard_error": 0.14, "methods'_agreement_beyond_0.05_eV": {"on_each_member's_sign": {"agree": 2, "disagree": 0, "too_close_to_tell": 1}, "on_each_pair's_order": {"agree": 3, "disagree": 0}}}, "activation_over_the_host's_own_atom_eV": {"count": 3, "mean": {"r²SCAN": -1.3, "PBEsol": -1.43, "RPBE": -1.28}, "r²SCAN's_range": [-1.59, -0.86], "r²SCAN's_standard_error": 0.22, "methods'_agreement_beyond_0.05_eV": {"on_each_member's_sign": {"agree": 3, "disagree": 0}, "on_each_pair's_order": {"agree": 2, "disagree": 1}}}}}, "hops": [{"hop": 1, "cell": 2, "between_sites_of": "Ti", "no_barrier": "From both sites the guest relaxed to within 1 Å of one place, so it makes no hop between them.", "substitution_energy_eV": {"r²SCAN": 2.49, "PBEsol": 2.48, "RPBE": 2.29}, "binding_to_the_vacancy_eV": {"r²SCAN": -0.11, "PBEsol": -0.04, "RPBE": -0.12}, "barrier_of_the_host's_own_atom_eV": {"r²SCAN": 1.7, "PBEsol": 1.71, "RPBE": 1.64}, "vacancy's_formation_energy_with_no_guest_eV": {"r²SCAN": 2.41, "PBEsol": 2.81, "RPBE": 2.27}, "in_r²SCAN": {"with_no_vacancy": {"distance_from_the_site_Å": 0.4, "neighbours": {"B": {"count": 5, "shortest_Å": 2.01, "mean_Å": 2.07}, "Ti": {"count": 5, "shortest_Å": 2.54, "mean_Å": 2.82}}, "charge_e": null, "moment_μB": 0.0}, "at_the_start": {"neighbours": {"B": {"count": 6, "shortest_Å": 2.04, "mean_Å": 2.12}, "Ti": {"count": 4, "shortest_Å": 2.68, "mean_Å": 2.79}}, "charge_e": null, "moment_μB": 0.0, "atoms_near": "B 0.31 -1.99 0.36; B -0.60 -1.15 1.57; B 1.24 1.29 1.02; B -0.19 2.12 0.46; B -1.65 -0.14 -1.42; B -0.95 1.43 -1.39; B 2.25 0.35 -0.12; B 1.87 -1.31 -0.32; Ti -1.93 -1.85 -0.16; Ti -0.30 0.67 2.62; Ti 1.77 -0.86 1.96; Ti 0.60 -2.07 -2.05; B -1.68 2.64 -0.25; B 1.43 2.83 0.20; B 2.57 1.93 -0.98; B -2.33 -1.48 2.01; B -1.73 -1.62 -2.49; B -0.35 -3.46 -0.33"}}}, {"hop": 2, "cell": 2, "between_sites_of": "Ti", "doubts": ["Some of these results are doubtful; see the notes after them."], "barrier_eV": {"r²SCAN": 0.28, "PBEsol": 0.03, "RPBE": 0.24}, "end_over_start_eV": {"r²SCAN": -0.07, "PBEsol": -0.13, "RPBE": -0.04}, "substitution_energy_eV": {"r²SCAN": 2.36, "PBEsol": 2.44, "RPBE": 2.17}, "binding_to_the_vacancy_eV": {"r²SCAN": 0.23, "PBEsol": 0.26, "RPBE": 0.21}, "activation_over_the_host's_own_atom_eV": {"r²SCAN": -1.44, "PBEsol": -1.69, "RPBE": -1.47}, "barrier_of_the_host's_own_atom_eV": {"r²SCAN": 1.49, "PBEsol": 1.47, "RPBE": 1.5}, "vacancy's_formation_energy_with_no_guest_eV": {"r²SCAN": 3.32, "PBEsol": 3.61, "RPBE": 3.05}, "log10_of_the_hop's_rate_per_s": {"100 °C": {"r²SCAN": 9.1, "PBEsol": 12.5, "RPBE": 9.6, "spread": 3.4}, "400 °C": {"r²SCAN": 11.1, "PBEsol": 12.9, "RPBE": 11.3, "spread": 1.8}}, "in_r²SCAN": {"with_no_vacancy": {"distance_from_the_site_Å": 0.9, "neighbours": {"B": {"count": 4, "shortest_Å": 1.92, "mean_Å": 1.99}, "Ti": {"count": 4, "shortest_Å": 2.55, "mean_Å": 2.77}}, "charge_e": null, "moment_μB": 0.0}, "at_the_start": {"neighbours": {"B": {"count": 4, "shortest_Å": 1.96, "mean_Å": 2.0}, "Ti": {"count": 4, "shortest_Å": 2.51, "mean_Å": 2.78}}, "charge_e": null, "moment_μB": 0.0, "atoms_near": "B 1.90 -0.03 0.50; B -0.13 1.96 -0.34; B 0.57 -1.57 -1.09; B 1.44 1.45 -0.26; B -2.46 -0.29 0.19; Ti -1.20 -0.55 -2.13; B -1.21 2.04 1.07; B 1.26 -0.75 2.28; Ti 1.09 1.53 1.96; Ti 2.27 -0.06 -1.78; Ti -1.65 -2.49 -0.29; Ti -2.38 1.65 -0.85; B -2.53 -1.15 1.63; B -2.72 1.13 1.38; B 0.64 -1.36 -2.92; B 0.58 -3.19 -0.66; B -0.22 -2.65 -2.19; B 2.94 -0.11 1.87; B 3.45 -0.64 0.11; B -3.21 -0.70 -1.25; B 0.25 0.21 3.55"}, "at_the_top": {"neighbours": {"B": {"count": 4, "shortest_Å": 2.03, "mean_Å": 2.11}, "Ti": {"count": 3, "shortest_Å": 2.7, "mean_Å": 2.74}}, "charge_e": null, "moment_μB": 0.0, "atoms_near": "B 0.76 -1.07 -1.55; B 2.01 0.46 -0.04; B -2.11 0.24 -0.37; B 1.32 -0.24 1.74; B -2.11 -0.57 1.09; B -0.03 2.45 -0.82; B 1.56 1.98 -0.80; Ti -1.64 -1.98 -0.81; Ti -1.03 0.02 -2.54; Ti 1.20 2.04 1.44; B -1.08 2.50 0.59; B 0.70 -2.69 -1.16; Ti -0.86 -1.83 2.39; B -2.58 1.57 0.89; B 0.38 0.73 3.07; B 3.02 0.42 1.36; Ti 2.42 0.48 -2.31; B -0.10 -2.13 -2.65; Ti -2.30 2.19 -1.36; B 1.31 -1.76 2.68; B -3.08 -0.17 -1.70; B 0.79 -0.82 -3.35"}, "moving_most_across_the_top": "the guest", "at_the_end": {"neighbours": {"B": {"count": 4, "shortest_Å": 1.97, "mean_Å": 2.05}, "Ti": {"count": 3, "shortest_Å": 2.51, "mean_Å": 2.66}}, "charge_e": null, "moment_μB": 0.0}, "jump_Å": 2.6, "neighbours_left_behind": 6, "other_atoms_that_moved_over_1_Å": [], "band": [[0.0, 0.0], [0.1, 0.08], [0.2, 0.14], [0.7, 0.24], [1.2, 0.2], [1.5, 0.2], [1.9, 0.1], [2.1, 0.0], [2.4, -0.15], [2.6, -0.19], [2.6, -0.23]], "other_bands'_tops_eV": ["0.25"], "moved_with_spin": false, "rise_in_the_cell's_pressure_from_start_to_top_GPa": -0.91, "estimated_change_at_a_relaxed_volume_eV": {"barrier": -0.02}}, "notes_on_the_results": {"doubts": ["At the end, the guest lies over 1 Å from its place in the hop of the host's own atom."]}}, {"hop": 3, "cell": 3, "between_sites_of": "Ti", "doubts": ["Some of these results are doubtful; see the notes after them."], "barrier_eV": {"r²SCAN": 0.76, "PBEsol": 0.65, "RPBE": 0.68}, "end_over_start_eV": {"r²SCAN": 0.73, "PBEsol": 0.63, "RPBE": 0.66}, "substitution_energy_eV": {"r²SCAN": 2.46, "PBEsol": 2.46, "RPBE": 2.25}, "binding_to_the_vacancy_eV": {"r²SCAN": 0.11, "PBEsol": 0.16, "RPBE": 0.11}, "activation_over_the_host's_own_atom_eV": {"r²SCAN": -0.86, "PBEsol": -1.03, "RPBE": -0.89}, "barrier_of_the_host's_own_atom_eV": {"r²SCAN": 1.51, "PBEsol": 1.51, "RPBE": 1.46}, "vacancy's_formation_energy_with_no_guest_eV": {"r²SCAN": 3.97, "PBEsol": 4.35, "RPBE": 3.72}, "log10_of_the_hop's_rate_per_s": {"100 °C": {"r²SCAN": 2.6, "PBEsol": 4.1, "RPBE": 3.7, "spread": 1.5}, "400 °C": {"r²SCAN": 7.5, "PBEsol": 8.3, "RPBE": 8.0, "spread": 0.8}}, "in_r²SCAN": {"with_no_vacancy": {"distance_from_the_site_Å": 0.4, "neighbours": {"B": {"count": 4, "shortest_Å": 2.02, "mean_Å": 2.1}, "Ti": {"count": 3, "shortest_Å": 2.69, "mean_Å": 2.76}}, "charge_e": null, "moment_μB": 0.0}, "at_the_start": {"neighbours": {"B": {"count": 4, "shortest_Å": 2.0, "mean_Å": 2.09}, "Ti": {"count": 3, "shortest_Å": 2.69, "mean_Å": 2.84}}, "charge_e": null, "moment_μB": 0.0, "atoms_near": "B 0.99 0.84 -1.52; B 1.16 -0.89 -1.50; B 1.17 0.67 1.64; B 0.34 -0.78 1.96; B -2.14 0.60 -0.57; B -1.22 1.96 -0.54; B -2.46 -0.98 -0.20; B -0.22 1.81 -1.93; Ti 1.24 -2.34 0.46; Ti 2.82 0.51 -0.28; Ti -0.53 -2.39 -1.64; B -2.27 -0.73 -1.94; B -1.18 0.06 2.87; Ti -1.80 -2.04 1.86; B -0.84 1.81 2.68; B 2.11 0.10 -2.60; B 0.83 2.25 2.46; Ti -0.33 0.01 -3.42"}, "at_the_top": {"neighbours": {"B": {"count": 4, "shortest_Å": 1.92, "mean_Å": 2.01}, "Ti": {"count": 4, "shortest_Å": 2.68, "mean_Å": 2.82}}, "charge_e": null, "moment_μB": 0.0, "atoms_near": "B -0.92 -0.63 -1.56; B 0.34 -1.56 -1.13; B -1.94 -0.35 -0.20; B -1.72 1.04 0.80; B 0.37 2.03 -1.65; Ti -1.74 1.53 -1.34; B 0.63 -1.71 2.01; B 1.79 1.99 -0.76; B 0.26 -0.09 2.79; B 2.73 0.67 -0.28; Ti 1.47 0.12 -2.44; Ti 2.21 -1.80 0.06; B 1.13 1.36 2.24; B 2.13 1.71 0.92; Ti 0.02 2.87 0.44; B 1.84 -0.59 2.42; B -2.85 -1.73 -0.30; B -1.17 0.09 -3.14; B -1.42 -0.53 3.02; B -2.61 0.55 2.20; B 1.52 -2.20 -2.26; B 0.65 -3.29 -1.25"}, "moving_most_across_the_top": "the guest", "at_the_end": {"neighbours": {"B": {"count": 5, "shortest_Å": 1.92, "mean_Å": 2.08}, "Ti": {"count": 4, "shortest_Å": 2.53, "mean_Å": 2.72}}, "charge_e": null, "moment_μB": 0.0}, "jump_Å": 2.76, "neighbours_left_behind": 5, "other_atoms_that_moved_over_1_Å": [], "band": [[0.0, 0.0], [0.4, 0.17], [0.8, 0.4], [1.2, 0.49], [1.6, 0.55], [2.2, 0.73], [2.4, 0.77], [2.8, 0.73]], "other_bands'_tops_eV": ["0.77 (to no well)"], "moved_with_spin": false, "rise_in_the_cell's_pressure_from_start_to_top_GPa": 0.16, "estimated_change_at_a_relaxed_volume_eV": {"barrier": 0.01}}, "notes_on_the_results": {"doubts": ["The end lies under 0.05 eV below the top, on the band or in the single points, so the guest may fall straight back."]}}, {"hop": 4, "cell": 3, "between_sites_of": "Ti", "barrier_eV": {"r²SCAN": 0.42, "PBEsol": 0.52, "RPBE": 0.44}, "end_over_start_eV": {"r²SCAN": 0.06, "PBEsol": 0.19, "RPBE": 0.09}, "substitution_energy_eV": {"r²SCAN": 2.58, "PBEsol": 2.47, "RPBE": 2.35}, "binding_to_the_vacancy_eV": {"r²SCAN": -0.14, "PBEsol": -0.15, "RPBE": -0.15}, "activation_over_the_host's_own_atom_eV": {"r²SCAN": -1.59, "PBEsol": -1.58, "RPBE": -1.48}, "barrier_of_the_host's_own_atom_eV": {"r²SCAN": 2.16, "PBEsol": 2.25, "RPBE": 2.08}, "vacancy's_formation_energy_with_no_guest_eV": {"r²SCAN": 3.67, "PBEsol": 3.9, "RPBE": 3.43}, "log10_of_the_hop's_rate_per_s": {"100 °C": {"r²SCAN": 7.2, "PBEsol": 5.8, "RPBE": 6.9, "spread": 1.4}, "400 °C": {"r²SCAN": 10.0, "PBEsol": 9.2, "RPBE": 9.8, "spread": 0.8}}, "in_r²SCAN": {"with_no_vacancy": {"distance_from_the_site_Å": 0.4, "neighbours": {"B": {"count": 5, "shortest_Å": 2.07, "mean_Å": 2.14}, "Ti": {"count": 5, "shortest_Å": 2.73, "mean_Å": 2.85}}, "charge_e": null, "moment_μB": 0.0}, "at_the_start": {"neighbours": {"B": {"count": 5, "shortest_Å": 2.03, "mean_Å": 2.13}, "Ti": {"count": 4, "shortest_Å": 2.6, "mean_Å": 2.76}}, "charge_e": null, "moment_μB": 0.0, "atoms_near": "B 0.41 -1.00 -1.73; B -0.01 -2.02 -0.37; B 1.25 1.74 0.16; B -1.41 -1.52 0.70; B -0.63 0.34 -2.12; B -0.99 -0.46 1.97; Ti 1.18 0.66 2.22; B -2.19 0.84 -1.42; Ti 1.57 0.94 -2.07; Ti 2.24 -1.64 -0.46; Ti -1.90 -1.50 -1.54; Ti 0.60 -2.32 1.99; B -2.41 2.04 -0.21; Ti -0.41 2.77 -1.58; B -2.47 1.83 1.55; B 2.03 -1.27 -2.59; B 0.87 -3.42 0.02; B 0.90 3.45 0.34; Ti -3.49 -0.15 0.82"}, "at_the_top": {"neighbours": {"B": {"count": 3, "shortest_Å": 2.03, "mean_Å": 2.07}, "Ti": {"count": 2, "shortest_Å": 2.53, "mean_Å": 2.75}}, "charge_e": null, "moment_μB": 0.0, "atoms_near": "B 1.68 -0.28 -1.09; B -1.99 -0.23 0.32; B -1.71 1.33 -0.13; B -1.77 -0.02 -1.44; B 1.45 1.44 -1.05; B 0.85 -0.13 2.34; Ti 1.73 -1.65 0.81; B -0.77 2.70 -0.10; B -0.47 -2.71 0.72; B 0.30 2.55 -1.45; Ti -1.30 -1.33 2.32; B 1.72 1.32 2.05; Ti 0.16 0.67 -2.95; B -1.64 -1.28 -2.69; B -0.67 0.74 3.30; B 2.58 0.75 -2.17; Ti 3.32 1.13 0.13; Ti 1.49 3.24 0.46"}, "moving_most_across_the_top": "the guest", "at_the_end": {"neighbours": {"B": {"count": 5, "shortest_Å": 1.99, "mean_Å": 2.11}, "Ti": {"count": 3, "shortest_Å": 2.68, "mean_Å": 2.74}}, "charge_e": null, "moment_μB": 0.0}, "jump_Å": 3.37, "neighbours_left_behind": 7, "other_atoms_that_moved_over_1_Å": [], "band": [[0.0, 0.0], [0.5, 0.09], [1.3, 0.13], [1.9, 0.26], [2.6, 0.48], [3.0, 0.32], [3.4, 0.15]], "moved_with_spin": false, "rise_in_the_cell's_pressure_from_start_to_top_GPa": 0.44, "estimated_change_at_a_relaxed_volume_eV": {"barrier": 0.02}}}], "run_times": ["r²SCAN relaxations and elastic bands in our DFT code, for a hop into a vacancy, 4 runs (119 atoms): 24 to 36 s each on one H200.", "searches for lower electronic states, and single points in r²SCAN, PBEsol and RPBE, in our DFT code, 6 runs (119 to 120 atoms): 23 to 74 s each on one H200.", "a search for paths on the learned potential PET-MAD-S 1.6, 4 runs (119 atoms): 61 to 793 s each on 4 vCPUs (AMD EPYC, Intel Xeon).", "r²SCAN relaxations and elastic bands in our DFT code, for a hop into a vacancy, 4 runs (119 atoms): 17 to 49 s each on one H100.", "searches for lower electronic states, and single points in r²SCAN, PBEsol and RPBE, in our DFT code, 9 runs (119 to 120 atoms): 25 to 67 s each on one H100.", "r²SCAN relaxations in our DFT code, of a guest on the host's site, 4 runs (120 atoms): 75 to 145 s each on 8 vCPUs (AMD EPYC 9755, Intel Xeon 6975P-C).", "r²SCAN relaxation of an element's crystal in our DFT code, 2 runs (2 atoms): 7 to 12 s each on 8 vCPUs (AMD EPYC).", "PBEsol relaxation of an element's crystal in our DFT code, 2 runs (2 atoms): 6 to 8 s each on 8 vCPUs (AMD EPYC).", "RPBE relaxation of an element's crystal in our DFT code, 2 runs (2 atoms): 6 to 8 s each on 8 vCPUs (AMD EPYC)."]}